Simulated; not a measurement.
{"material": "Hf(0001) on SrHfO₃(001) (orthorhombic perovskite structure)", "family": "metal films on oxides and halides", "design": {"metal": "Hf(0001)", "substrate": "SrHfO3(001)"}, "interface": "Hf(0001) on SrHfO₃(001) (orthorhombic perovskite structure)", "metal_structure": "hcp", "model": "A clean film on a clean face, at 0 K. It is strained to a common cell with at least six of its atoms to a layer, and never to a smaller one or a multiple of that, even where the two lattices match, so it usually meets the face at many different sites. The work of adhesion is the work to part them, or twice the metal's surface energy if that is less. The contact angle follows from it by the Young–Dupré equation.", "method": "r²SCAN+rVV10 with PAW at 450 eV, in the DFT code. The learned potential PET-MAD searched for the face's reconstruction and the film's placing, and DFT relaxed the lowest that it found, with the ceramic's lower half held and the film's outer layers rigid. There is no dipole correction. Each material's crystal and surface energy, and an insulator's band edges, were calculated once beforehand, and aren't among this design's timed runs.", "check_against_measurements": {"summary": "The work of adhesion was compared with published wetting, mostly read at second hand (Harding 1970, Ogino 1973, Li 1992, Gladkikh 2015, and others). Nearly all is of liquid drops, whose works were divided by 0.78, the median ratio of the liquids' measured tensions to the calculated surface energies. On 46 pairs, changes were 0.73 J/m² off, against 0.84 for predicting none, but changes of substrate alone were no better than predicting none, and Fe, Co and Ni on silica came out about 1 J/m² too low. So the least change is supported only for a change of metal. A single contact angle, fitted to all pairs, does better, at 0.60. Pairs that reacted in the laboratory were left out, though some are allowed here, such as Ti on MgO. The angle was not scored, and the height and the barrier are unchecked. Three pairs that were found later, on Y₂O₃ and BaTiO₃, were missed by 0.4 to 0.6 J/m², and leave those figures nearly as they are. Only 16 of the listed crystals were compared, so the rest are unchecked, as are films of Sb, Bi and compounds.", "properties": {"work of adhesion": {"bar": "missed, with an error in a change of 0.73 J/m² where at most 0.45 was allowed, and 73% of signs right where 80% were needed", "least_change_taken_as_resolved": "0.8 J/m²"}}, "failed": {"a work of adhesion's change between two substrates": "an error in a change of 0.68 J/m², against a bar of 0.45 and 0.60 for predicting no change"}}, "work_of_adhesion_J_per_m2": 2.16, "work_to_part_J_per_m2": 2.16, "work_to_part_before_sides_relax_J_per_m2": 3.47, "work_to_part_by_PET_MAD_J_per_m2": 1.86, "given_back_as_sides_relax_J_per_m2": {"film": 0.23, "ceramic": 1.08}, "contact_angle_degrees": 90, "metal_surface_energy_J_per_m2": 2.17, "ceramic_surface_energy_mean_of_both_faces_J_per_m2": 1.63, "first_layer_above_highest_ceramic_atom_angstrom": 1.33, "first_layer_to_nearest_ceramic_atom": {"Hf–O": {"least_angstrom": 2.01, "mean_angstrom": 2.57, "film_atoms": 11, "film_atoms_near_the_least": 6, "near_means_within_angstrom": 0.35}, "Hf–Sr": {"least_angstrom": 3.31, "mean_angstrom": 3.67, "film_atoms": 11, "film_atoms_near_the_least": 7, "near_means_within_angstrom": 0.35}, "Hf–Hf": {"least_angstrom": 3.02, "mean_angstrom": 3.57, "film_atoms": 11, "film_atoms_near_the_least": 4, "near_means_within_angstrom": 0.35}}, "in_the_top_angstrom_of_a_cell_of_the_bare_face": "4 O, 2 Sr and 2 Hf", "area_angstrom2": 94.1, "film_principal_strains": [0.0201, -0.0459], "angle_as_laid_between_film_shortest_in_plane_bond_and_face_shortest_repeat_degrees": 13.2, "k_mesh": [3, 2, 1], "electron_barrier_with_HSE06_edges_eV": 1.05, "ceramic_HSE06_gap_on_its_mesh_eV": 5.88, "barrier_range_over_the_middle_atoms_eV": 0.46, "barrier_definition": "The bulk's HSE06 conduction edge, lined up on the electrostatic potential at the slab's middle atoms, less the slab's r²SCAN+rVV10 Fermi level. The range is the span of those atoms' line-ups. That span is between single sites of a thin, relaxed slab, and isn't the mean's error. In 173 test designs the innermost atoms alone moved the mean by at most about 0.25 eV.", "bulk_HSE06_and_r2SCAN_edges_seconds_on_16_CPUs": 79, "crystals": ["SrHfO₃ is indexed in Pnma, with a = 5.781 Å, b = 8.139 Å, c = 5.754 Å, as DFT relaxed it. It started from the Materials Project's entry mp-3378, which PET-MAD relaxed first."], "structure_relaxed_by_PET_MAD": {"cell_angstrom": [[0.0, 8.139, 0.0], [-11.562, 0.0, 0.0], [0.0, 0.0, 31.213]], "elements": ["O", "O", "O", "O", "O", "O", "Sr", "Sr", "Hf", "Hf", "Hf", "Hf", "Sr", "Sr", "O", "O", "O", "O", "O", "O", "O", "O", "O", "O", "O", "O", "Sr", "Sr", "Hf", "Hf", "Hf", "Hf", "Sr", "Sr", "O", "O", "O", "O", "O", "O", "O", "O", "O", "O", "O", "O", "Sr", "Sr", "Hf", "Hf", "Hf", "Hf", "Sr", "Sr", "O", "O", "O", "O", "O", "O", "O", "O", "O", "O", "O", "O", "Sr", "Sr", "Hf", "Hf", "Hf", "Hf", "Sr", "Sr", "O", "O", "O", "O", "O", "O", "Hf", "Hf", "Hf", "Hf", "Hf", "Hf", "Hf", "Hf", "Hf", "Hf", "Hf", "Hf", "Hf", "Hf", "Hf", "Hf", "Hf", "Hf", "Hf", "Hf", "Hf", "Hf", "Hf", "Hf", "Hf", "Hf", "Hf", "Hf", "Hf", "Hf", "Hf", "Hf", "Hf", "Hf", "Hf", "Hf", "Hf", "Hf", "Hf", "Hf", "Hf", "Hf", "Hf", "Hf"], "positions_angstrom": [[-1.899, 8.093, 5.5], [-7.68, 8.093, 5.5], [-1.899, 4.115, 5.5], [-7.68, 4.115, 5.5], [-11.361, 2.034, 6.038], [-5.58, 2.034, 6.038], [-3.05, 6.104, 6.349], [-8.831, 6.104, 6.349], [-6.023, 0.048, 6.476], [-0.242, 0.048, 6.476], [-6.023, 4.021, 6.476], [-0.242, 4.021, 6.476], [-3.032, 2.035, 6.189], [-8.813, 2.035, 6.189], [-5.636, 6.104, 6.472], [-11.417, 6.104, 6.472], [-4.126, 3.899, 7.608], [-9.907, 3.899, 7.608], [-4.126, 0.17, 7.608], [-9.907, 0.17, 7.608], [-1.138, 0.25, 8.194], [-6.919, 0.25, 8.194], [-1.138, 3.819, 8.194], [-6.919, 3.819, 8.194], [-2.735, 6.104, 8.876], [-8.516, 6.104, 8.876], [-5.62, 2.034, 9.342], [-11.401, 2.034, 9.342], [-2.946, 8.123, 9.261], [-8.727, 8.123, 9.261], [-2.946, 4.086, 9.261], [-8.727, 4.086, 9.261], [-0.151, 6.104, 9.324], [-5.932, 6.104, 9.324], [-2.991, 2.035, 9.632], [-8.772, 2.035, 9.632], [-4.524, 4.371, 10.546], [-10.305, 4.371, 10.546], [-4.524, 7.838, 10.546], [-10.305, 7.838, 10.546], [-1.665, 7.906, 11.0], [-7.432, 7.885, 10.985], [-1.67, 4.288, 11.009], [-7.446, 4.33, 10.98], [-0.054, 2.031, 11.849], [-5.821, 2.035, 11.875], [-3.031, 6.11, 12.08], [-8.833, 6.108, 12.112], [-5.811, 8.125, 12.175], [0.008, 8.135, 12.196], [-5.808, 4.093, 12.156], [-0.006, 4.055, 12.193], [-2.771, 2.044, 12.133], [-8.558, 2.031, 12.156], [-5.642, 6.108, 12.535], [-11.493, 6.094, 12.547], [-4.168, 3.812, 13.464], [-9.936, 3.745, 13.517], [-4.182, 0.312, 13.589], [-9.838, 0.252, 13.373], [-1.232, 0.314, 13.905], [-6.973, 0.184, 13.878], [-1.252, 3.795, 13.917], [-7.007, 3.815, 13.86], [-2.867, 6.164, 14.574], [-8.492, 6.023, 14.592], [-5.652, 2.089, 14.895], [0.22, 1.992, 15.133], [-2.839, 0.066, 15.086], [-8.647, -0.15, 15.062], [-2.901, 4.178, 15.014], [-8.624, 4.046, 15.105], [-0.074, 5.996, 15.01], [-5.77, 6.134, 15.002], [-3.158, 2.127, 15.538], [-8.63, 1.93, 15.534], [-4.61, 4.294, 16.442], [-10.341, 4.249, 16.307], [-3.979, 7.534, 16.749], [-10.467, 7.822, 15.927], [-13.491, 7.959, 18.249], [-12.687, 5.018, 18.224], [-11.64, 10.284, 18.467], [-16.772, 8.708, 18.082], [-15.526, 5.745, 17.972], [-14.633, 10.873, 17.687], [-19.746, 9.804, 17.657], [-19.061, 6.783, 18.225], [-17.823, 12.002, 17.994], [-21.981, 7.641, 17.929], [-20.946, 4.482, 18.107], [-15.003, 9.223, 20.523], [-14.006, 6.259, 20.655], [-12.991, 11.448, 20.679], [-18.172, 9.942, 20.505], [-17.07, 6.939, 20.506], [-16.032, 3.993, 20.506], [-21.259, 10.705, 20.59], [-20.293, 7.789, 20.68], [-19.216, 4.794, 20.64], [-11.864, 8.434, 20.729], [-22.363, 5.524, 20.576], [-13.66, 8.086, 23.199], [-12.609, 5.126, 23.199], [-11.558, 10.306, 23.199], [-16.814, 8.826, 23.199], [-15.763, 5.866, 23.199], [-14.712, 11.046, 23.199], [-19.967, 9.566, 23.199], [-18.916, 6.606, 23.199], [-17.865, 11.786, 23.199], [-22.069, 7.346, 23.199], [-21.018, 4.386, 23.199], [-15.062, 9.319, 25.713], [-14.011, 6.359, 25.713], [-12.96, 11.539, 25.713], [-18.215, 10.059, 25.713], [-17.164, 7.099, 25.713], [-16.113, 4.14, 25.713], [-21.368, 10.799, 25.713], [-20.317, 7.839, 25.713], [-19.266, 4.88, 25.713], [-11.909, 8.579, 25.713], [-22.42, 5.619, 25.713]]}, "structure_relaxed_by_DFT": {"cell_angstrom": [[0.0, 8.139, 0.0], [-11.562, 0.0, 0.0], [0.0, 0.0, 31.213]], "elements": ["O", "O", "O", "O", "O", "O", "Sr", "Sr", "Hf", "Hf", "Hf", "Hf", "Sr", "Sr", "O", "O", "O", "O", "O", "O", "O", "O", "O", "O", "O", "O", "Sr", "Sr", "Hf", "Hf", "Hf", "Hf", "Sr", "Sr", "O", "O", "O", "O", "O", "O", "O", "O", "O", "O", "O", "O", "Sr", "Sr", "Hf", "Hf", "Hf", "Hf", "Sr", "Sr", "O", "O", "O", "O", "O", "O", "O", "O", "O", "O", "O", "O", "Sr", "Sr", "Hf", "Hf", "Hf", "Hf", "Sr", "Sr", "O", "O", "O", "O", "O", "O", "Hf", "Hf", "Hf", "Hf", "Hf", "Hf", "Hf", "Hf", "Hf", "Hf", "Hf", "Hf", "Hf", "Hf", "Hf", "Hf", "Hf", "Hf", "Hf", "Hf", "Hf", "Hf", "Hf", "Hf", "Hf", "Hf", "Hf", "Hf", "Hf", "Hf", "Hf", "Hf", "Hf", "Hf", "Hf", "Hf", "Hf", "Hf", "Hf", "Hf", "Hf", "Hf", "Hf", "Hf"], "positions_angstrom": [[-1.899, 8.093, 5.5], [-7.68, 8.093, 5.5], [-1.899, 4.115, 5.5], [-7.68, 4.115, 5.5], [-11.361, 2.034, 6.038], [-5.58, 2.034, 6.038], [-3.05, 6.104, 6.349], [-8.831, 6.104, 6.349], [-6.023, 0.048, 6.476], [-0.242, 0.048, 6.476], [-6.023, 4.021, 6.476], [-0.242, 4.021, 6.476], [-3.032, 2.035, 6.189], [-8.813, 2.035, 6.189], [-5.636, 6.104, 6.472], [-11.417, 6.104, 6.472], [-4.126, 3.899, 7.608], [-9.907, 3.899, 7.608], [-4.126, 0.17, 7.608], [-9.907, 0.17, 7.608], [-1.138, 0.25, 8.194], [-6.919, 0.25, 8.194], [-1.138, 3.819, 8.194], [-6.919, 3.819, 8.194], [-2.735, 6.104, 8.876], [-8.516, 6.104, 8.876], [-5.62, 2.034, 9.342], [-11.401, 2.034, 9.342], [-2.946, 8.123, 9.261], [-8.727, 8.123, 9.261], [-2.946, 4.086, 9.261], [-8.727, 4.086, 9.261], [-0.151, 6.104, 9.324], [-5.932, 6.104, 9.324], [-2.991, 2.035, 9.632], [-8.772, 2.035, 9.632], [-4.524, 4.371, 10.546], [-10.305, 4.371, 10.546], [-4.524, 7.838, 10.546], [-10.305, 7.838, 10.546], [-1.668, 7.881, 10.964], [-7.426, 7.871, 10.933], [-1.666, 4.314, 10.962], [-7.442, 4.337, 10.938], [-0.086, 2.024, 11.805], [-5.796, 2.027, 11.803], [-3.043, 6.11, 12.106], [-8.837, 6.112, 12.098], [-5.816, 8.127, 12.179], [-0.011, 8.13, 12.207], [-5.815, 4.079, 12.155], [-0.024, 4.045, 12.188], [-2.78, 2.016, 12.17], [-8.536, 2.002, 12.172], [-5.684, 6.098, 12.519], [-11.507, 6.088, 12.537], [-4.168, 3.797, 13.411], [-9.926, 3.734, 13.447], [-4.202, 0.276, 13.579], [-9.861, 0.258, 13.334], [-1.259, 0.314, 13.874], [-7.047, 0.257, 13.775], [-1.279, 3.779, 13.861], [-7.023, 3.725, 13.799], [-2.892, 6.138, 14.594], [-8.419, 6.025, 14.546], [-5.69, 2.039, 14.918], [0.231, 1.991, 15.12], [-2.846, 0.06, 15.128], [-8.688, -0.157, 15.037], [-2.954, 4.145, 14.997], [-8.628, 4.048, 15.039], [-0.171, 5.942, 15.021], [-5.778, 6.184, 15.019], [-3.215, 2.111, 15.513], [-8.681, 1.911, 15.511], [-4.642, 4.312, 16.36], [-10.317, 4.264, 16.194], [-4.096, 7.606, 16.697], [-10.516, 7.775, 15.868], [-13.607, 8.043, 18.249], [-12.781, 5.101, 18.22], [-11.683, 10.338, 18.406], [-16.826, 8.744, 18.071], [-15.589, 5.766, 17.941], [-14.8, 10.955, 17.691], [-19.859, 9.775, 17.638], [-19.052, 6.787, 18.19], [-17.883, 12.028, 17.991], [-22.096, 7.616, 17.867], [-21.016, 4.507, 18.032], [-15.066, 9.289, 20.494], [-14.052, 6.317, 20.62], [-13.06, 11.481, 20.584], [-18.233, 9.977, 20.438], [-17.078, 6.965, 20.462], [-16.059, 4.02, 20.411], [-21.259, 10.753, 20.495], [-20.372, 7.87, 20.544], [-19.273, 4.843, 20.555], [-11.889, 8.467, 20.647], [-22.386, 5.56, 20.488], [-13.678, 8.162, 23.146], [-12.627, 5.202, 23.146], [-11.576, 10.382, 23.146], [-16.832, 8.902, 23.146], [-15.781, 5.942, 23.146], [-14.73, 11.122, 23.146], [-19.985, 9.642, 23.146], [-18.934, 6.682, 23.146], [-17.883, 11.861, 23.146], [-22.087, 7.422, 23.146], [-21.036, 4.462, 23.146], [-15.08, 9.395, 25.66], [-14.029, 6.435, 25.66], [-12.978, 11.615, 25.66], [-18.233, 10.135, 25.66], [-17.182, 7.175, 25.66], [-16.131, 4.215, 25.66], [-21.386, 10.875, 25.66], [-20.335, 7.915, 25.66], [-19.284, 4.955, 25.66], [-11.927, 8.655, 25.66], [-22.438, 5.695, 25.66]]}, "notes_on_the_results": {"warnings": ["The ceramic's top, from which the height is taken, is at its highest O, and 0.72 Å above the bare face's. Of the atoms in its outer 1 Å, 3 of 8 O have risen by 0.22 to 0.72 Å, 1 of 4 Hf has risen by 0.14 Å, 3 of 8 O have sunk by 0.10 to 0.45 Å and 3 of 4 Sr have sunk by 0.10 to 0.38 Å. The rest have kept their heights within 0.1 Å."]}, "run_times": ["search of a film's placings with PET-MAD (124 atoms): 168 s on 16 vCPUs (AMD EPYC).", "r²SCAN+rVV10 relaxation of a slab, 5 runs (44 to 124 atoms): 59 to 1,542 s each on 16 vCPUs (AMD EPYC, Intel Xeon).", "r²SCAN+rVV10 levels of a slab (124 atoms): 125 s on 16 vCPUs (Intel Xeon)."]}